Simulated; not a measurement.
{"formula": "Sr2Mn3O8", "space_group": "C2/m", "property": "Bader charges", "method": {"name": "r²SCAN+U (U = 1.7 eV on Mn), with Bader's analysis of the density", "program": "our DFT code", "known_error": "In our tests on over 100 crystals, our DFT code's and VASP's mean charges of an element differed by 0.01 e in the median, and by about 0.3 e at most, in perchlorates, where our DFT code's match a calculation with all the electrons."}, "notes": ["Sites are numbered by element in the order of the structure's list, and are given only where an element's atoms differ by 0.05 e or more.", "A Bader charge is not an oxidation state: in a salt it's usually smaller, and in an alloy it also counts how the atoms share the space.", "Our own script averages the atoms' charges, and gives any maximum of the density on a bond between two like atoms of a non-metal or metalloid to those atoms.", "The remaining notes are on the crystal's structure and ground state.", "In our tests on oxides, the gap in r²SCAN with a U missed measured ones by 0.5 eV on average, and was about as often too wide as too narrow.", "r²SCAN+U can choose the wrong magnetic order, or give one to a crystal that really has none."], "structure": {"cell": {"a": 11.607, "b": 5.912, "c": 5.023, "beta": 109.32}, "sites": [["Sr", "4i", 0.2769, 0, 0.8282], ["Mn", "2a", 0, 0, 0], ["Mn", "4h", 0, 0.2578, 0.5], ["O", "4i", 0.0915, 0, 0.3971], ["O", "4i", 0.4006, 0, 0.5274], ["O", "8j", 0.0928, 0.2198, 0.8845]], "relaxed_in": "r²SCAN+U (U = 1.7 eV on Mn)", "starting_structure": "a calculated one from the Alexandria database"}, "values": {"mean_charges_e": {"Sr": 1.64, "Mn": 1.99, "O": -1.16}, "charges_of_unlike_sites_e": {"O1": -1.16, "O2": -1.11, "O3": -1.18}, "mean_basin_volumes_Å3": {"Sr": 17.2, "Mn": 6.9, "O": 13.5}}, "ground_state": {"method": "r²SCAN+U", "program": "our DFT code", "energy_above_hull_meV_per_atom": 17, "magnetic_order": "antiferromagnetic"}, "run_times": {"this_property": ["Our DFT code, r²SCAN+U single point with Bader charges (26 atoms, 128 k-points, spin-polarised): 49 s on 16 vCPUs (AMD EPYC)."]}}